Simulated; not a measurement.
{"formula": "LaAgOS", "space_group": "P4/nmm", "property": "Bader charges", "method": {"name": "r²SCAN, with Bader's analysis of the density", "program": "our DFT code", "known_error": "In our tests on over 100 crystals, our DFT code's and VASP's mean charges of an element differed by 0.01 e in the median, and by about 0.3 e at most, in perchlorates, where our DFT code's match a calculation with all the electrons."}, "notes": ["A Bader charge is not an oxidation state: in a salt it's usually smaller, and in an alloy it also counts how the atoms share the space.", "Our own script averages the atoms' charges, and gives any maximum of the density on a bond between two like atoms of a non-metal or metalloid to those atoms.", "The remaining notes are on the crystal's structure and ground state.", "r²SCAN puts Cu's and Ag's filled d levels too high, so such a compound's gap is typically 0.6 to 1.1 eV too narrow, and can close."], "structure": {"origin_choice": 2, "cell": {"a": 4.069, "c": 9.099}, "sites": [["Ag", "2a", 0.75, 0.25, 0], ["La", "2c", 0.25, 0.25, 0.3646], ["O", "2b", 0.75, 0.25, 0.5], ["S", "2c", 0.25, 0.25, 0.8081]], "relaxed_in": "r²SCAN", "starting_structure": "a measured one from the Crystallography Open Database"}, "values": {"mean_charges_e": {"Ag": 0.31, "La": 2.07, "O": -1.34, "S": -1.04}, "mean_basin_volumes_Å3": {"Ag": 18.3, "La": 19.5, "O": 13.1, "S": 24.5}}, "ground_state": {"method": "r²SCAN", "program": "our DFT code", "energy_above_hull_meV_per_atom": 0, "magnetic_order": "none"}, "run_times": {"this_property": ["Our DFT code, r²SCAN single point with Bader charges (8 atoms, 256 k-points): 7 s on 4 vCPUs (AMD EPYC)."]}}